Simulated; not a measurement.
{"property": "formation energy and charge levels of a defect in a 2D semiconductor or insulator", "host": "monolayer MoS₂ (2H) under 4% biaxial tension", "formula": "MoS2", "defect": "an adatom of Cu", "symbol": "Cu_ad", "series": ["Adatoms on monolayer MoS₂ under 4% biaxial tension, with what is put in changing", "Cu_ad in monolayer MoS₂, with the biaxial strain changing"], "method": "Plane-wave PAW DFT in our DFT code, on a free-standing monolayer that repeats only in its plane, with no symmetry and no vibrations. r²SCAN+rVV10 made 81 rough relaxations in a cell of 48 sites at one k-point, from different sites, remade bonds, random moves and net spins, and from the lowest neutral shapes among 120 relaxations in a learned potential. The search had no starts from the learned potential PET-MAD. In 3,051 other cases its starts gave a neutral form over 0.1 eV (4% of a typical gap) below the other first starts' in 1.0%, and such a form of another defect in 2.4%. That test covered only neutral states. r²SCAN+rVV10 relaxed the lowest few at each charge in the main cell of 108 sites at Γ, and HSE06, which has no dispersion here, relaxed the lowest few of those, and each charge's shape at the next. r²SCAN+rVV10 also tried HSE06's lowest. rev-vdW-DF2 relaxed only r²SCAN+rVV10's lowest, or failing that HSE06's. Each of these three functionals has its own lattice, which is strained and held. Forces were brought under 0.025 eV/Å. The charges from −2 to +2 were tried. The screened hybrid is a single point on HSE06's structure. It is r²SCAN with a share of exact exchange that follows the sheet's calculated screening, from 5% at short range to 100% at long range. Spin–orbit coupling is only in the values that name it, which are single points with any moment along the normal. Each listed charge's lowest state in the main cell was tested by our DFT code's search for lower electronic states. A charged cell is corrected to a lone defect by our own form of the dielectric-slab correction (after Komsa and others, Phys. Rev. X 4, 031044), with r²SCAN+rVV10's static polarisabilities and the far atoms' potentials.", "lab_check_and_known_error": "This kind missed its lab check for levels, sites and ionisation energies, and passed it for the type of doping. The levels were measured by tunnelling in Mo and W dichalcogenides on substrates, while these sheets are free, and are themselves uncertain by 0.1 to 0.35 eV. With spin–orbit shifts added, HSE06's one-electron levels missed 21 measured depths by 0.30 eV on average (14% of the gap, against a mark of 10%), mostly by being shallower, and ordered 87% of clearly different pairs rightly. Its charge transition levels missed 12 by 0.29 eV (15%), the screened hybrid's by 0.27 (14%), and both ordered only 55% rightly. HSE06 had the measured type of doping in 24 of 26 cases, and the site, shape or spin in 10 of 14, some of them measured on thicker crystals, and two hosts' ionisation energies missed by 3% on average. Before doubtful measurements were set aside those were 25 of 29, 10 of 15 and, for three hosts, 6%. No formation energy was checked against a measurement. In r²SCAN+rVV10, and mostly in Mo and W dichalcogenides, a cell about twice as large moved formation energies and levels by 0.02 eV on average (under 1% of the mean energy or gap), though a shallow carrier's can move by 0.2. In that functional VASP repeated 49 formation energies to 0.02 eV on average (0.7% of their mean size), and 99 levels to under 0.01 eV (0.3% of the gap). In 59 cases from across this kind, a search with three times the starts found an HSE06 state that was over 0.1 eV lower (4% of a typical gap) at 10 of 195 charges, by up to 0.85 eV, though at none in a Mo or W dichalcogenide.", "definitions": "A defect counts as named while its guests stay near their sites and no other atom leaves its own by most of a bond. Other defects of the same atoms, such as swaps, weren't searched in full. Charge transition levels are thermodynamic, between the lowest shapes and spins found at each charge, and include the weakly screened energy of charging a sheet in vacuum. Of the band gaps, only the screened hybrid's and G₀W₀'s have that energy too, so a level just beyond another method's edge (a negative depth) can be inside a free sheet's gap. The screened hybrid's depths can be a few tenths of an eV too large, as its gap is mostly wider than G₀W₀'s and lacks spin–orbit coupling. A substrate or a dielectric would narrow the gap, and make donors and acceptors shallower. A carrier spreads over the cell if its mean weight on the outer half of the atoms is over 60% of that on all. A charge that is only such a carrier isn't counted, and a method that doesn't hold a charge has no value for its levels. A defect that is positive at mid-gap acts as a donor, and one that is negative as an acceptor, while a neutral one may still be a deep trap. There two charges are given where a level lies within 0.1 eV, and a neutral defect's spread carrier counts as given up. The screening length is 2π times the in-plane polarisability. One-electron levels are Kohn–Sham eigenvalues above that method's valence band, aligned by the far atoms with no charge correction. They're among the ten bands on either side of the last filled one, less those that spread over the cell. Without spin or spin–orbit coupling each holds two electrons. HSE06's solid reservoirs have r²SCAN+rVV10's cells, which are scaled to its own minimum unless they hold layers, chains or molecules. In a limit that is rich in one of the host's elements, the monolayer sets the other's, and no further compound is considered. A method in which the monolayer is unstable against its elements has no such limits. Heights count from the bent sheet, and nearest atoms are in Å from the defect's middle, with z along the normal. Moments are Hirshfeld's. A small v is a vacancy.", "notes": ["At the charge +2, r²SCAN+rVV10 didn't hold a further hole at the defect.", "At the charge -1, r²SCAN+rVV10 didn't hold a further electron at the defect.", "At the charge -2, r²SCAN+rVV10 didn't hold a further electron at the defect."], "host_values": {"lattice_constants_Å": {"HSE06": [3.276], "r²SCAN+rVV10": [3.299], "rev-vdW-DF2": [3.297]}, "bonds_in_HSE06_Å": {"Mo–S": [2.42]}, "band_gap_eV": {"HSE06": 1.29, "screened hybrid": 1.76, "r²SCAN+rVV10": 0.88, "rev-vdW-DF2": 0.9, "r²SCAN+rVV10 with spin–orbit coupling": 0.88}, "valence_band_from_the_vacuum_eV": {"HSE06": -6.16, "screened hybrid": -6.36, "r²SCAN+rVV10": -5.9, "rev-vdW-DF2": -5.94, "r²SCAN+rVV10 with spin–orbit coupling": -5.9}, "static_screening_length_in_r²SCAN+rVV10_Å": 46.4, "formation_energy_eV_per_formula_unit": {"HSE06": -2.77, "r²SCAN+rVV10": -2.63, "rev-vdW-DF2": -2.54}}, "formation_energy_when_neutral_eV": {"caution": "Some of these results are doubtful; see the notes after them.", "from fcc Cu": {"HSE06": 1.48, "r²SCAN+rVV10": 1.77, "rev-vdW-DF2": 1.78}, "notes_on_the_results": {"caution": ["A carrier spreads over the cell, so this value depends on the cell's size. In r²SCAN+rVV10 it moves by +0.21 eV from Γ to the zone's boundary."]}}, "energy_released_as_the_free_neutral_atom_joins_the_sheet_eV": {"HSE06": 1.6, "r²SCAN+rVV10": 2.36, "rev-vdW-DF2": 1.82}, "charge_with_the_Fermi_level_at_mid_gap": {"HSE06": "+1", "screened hybrid": "+1", "r²SCAN+rVV10": "+1", "rev-vdW-DF2": "+1"}, "charges_stable_within_the_gap": {"HSE06": [1, 0], "screened hybrid": [1, 0]}, "charge_transition_levels": [{"transition": "(+1/0)", "caution": "Some of these results are doubtful; see the notes after them.", "from_the_vacuum_eV": {"HSE06": -5.35, "screened hybrid": -5.31, "r²SCAN+rVV10": -5.42, "rev-vdW-DF2": -5.41, "r²SCAN+rVV10 with spin–orbit coupling": -5.42}, "above_the_valence_band_eV": {"HSE06": 0.81, "screened hybrid": 1.05, "r²SCAN+rVV10": 0.48, "rev-vdW-DF2": 0.53, "r²SCAN+rVV10 with spin–orbit coupling": 0.48}, "below_the_conduction_band_eV": {"HSE06": 0.48, "screened hybrid": 0.7, "r²SCAN+rVV10": 0.4, "rev-vdW-DF2": 0.38, "r²SCAN+rVV10 with spin–orbit coupling": 0.4}, "notes_on_the_results": {"caution": ["A carrier spreads over the cell, so this is a shallow, band-like level whose depth is mostly set by the cell's size, above all in the screened hybrid. In r²SCAN+rVV10 it moves by +0.21 eV from Γ to the zone's boundary."]}}], "agreement_of_the_methods": "HSE06, r²SCAN+rVV10 and rev-vdW-DF2 agree on the sign of the formation energy from the elements, and span 0.30 eV, or 17% of the largest. HSE06, screened hybrid, r²SCAN+rVV10 and rev-vdW-DF2 agree on its charge at mid-gap. From the vacuum, the 4 functionals' (+1/0) levels span 0.11 eV, or 9% of HSE06's gap.", "states": [{"charge": 1, "method": "HSE06", "net_spin_μB": 0, "structure": "One Cu lies 1.21 Å beyond the sheet's outer plane of atoms, in line with a site of Mo along the normal, with 3 S at 2.28 Å and 1 Mo at 2.72 Å.", "Bader_charges_e": ["Cu +0.59"], "one_electron_levels_in_the_gap_eV": {"HSE06": [], "r²SCAN+rVV10 with spin–orbit coupling": []}, "charge_correction_eV": 0.79, "nearest_atoms": ["Cu 0.00 0.00 2.74", "S 0.00 1.95 1.55", "S 1.69 -0.97 1.55", "S -1.69 -0.97 1.55", "Mo 0.00 0.00 0.02"], "next_states_found": [{"higher_by_eV": {"HSE06": 0.25}, "net_spin_μB": 0, "structure": "One Cu lies 1.28 Å beyond the sheet's outer plane of atoms, in a hollow, with 3 S at 2.30 Å and 3 Mo at 3.38 Å."}]}, {"charge": 0, "method": "HSE06", "net_spin_μB": 1, "structure": "One Cu lies 1.18 Å beyond the sheet's outer plane of atoms, in line with a site of Mo along the normal, with 3 S at 2.28 Å and 1 Mo at 2.70 Å.", "largest_moments_μB": ["Mo 0.21", "Mo 0.10", "Mo 0.10", "Mo 0.10", "Mo -0.09", "Mo -0.09", "Mo -0.09"], "Bader_charges_e": ["Cu +0.57"], "electrons_spread_over_the_cell": 1, "one_electron_levels_in_the_gap_eV": {"HSE06": [], "r²SCAN+rVV10 with spin–orbit coupling": []}, "nearest_atoms": ["Cu 0.00 0.00 2.71", "S 1.69 -0.97 1.53", "S 0.00 1.95 1.53", "S -1.69 -0.97 1.53", "Mo 0.00 0.00 0.01"], "next_states_found": [{"higher_by_eV": {"HSE06": 0.25}, "net_spin_μB": 1, "structure": "One Cu lies 1.21 Å beyond the sheet's outer plane of atoms, in a hollow, with 3 S at 2.27 Å and 3 Mo at 3.32 Å."}]}], "lowest_neutral_shapes_of_the_search": [{"method": "r²SCAN+rVV10, roughly, in the small cell", "above_the_lowest_eV": 0.0, "net_spin_μB": 1, "structure": "One Cu lies 1.09 Å beyond the sheet's outer plane of atoms, in line with a site of Mo along the normal, with 3 S at 2.23 Å and 1 Mo at 2.63 Å."}, {"method": "r²SCAN+rVV10, roughly, in the small cell", "above_the_lowest_eV": 0.23, "net_spin_μB": 1, "structure": "One Cu lies 0.89 Å beyond the sheet's outer plane of atoms, in a hollow, with 3 S at 2.17 Å and 3 Mo at 3.05 and 3.07 (×2) Å."}], "run_times": ["r²SCAN+rVV10 single point in our DFT code (48 atoms): 20 s on 4 vCPUs (AMD EPYC).", "r²SCAN+rVV10 rough relaxations of the search, up to eight in turn, in our DFT code, 14 runs (49 atoms): 171 to 2,595 s each on 4 vCPUs (AMD EPYC 9755).", "relaxations with a learned potential, and not DFT (49 atoms): 2 s on one shared H100.", "r²SCAN+rVV10 single point in our DFT code, 4 runs (108 to 109 atoms): 23 to 205 s each on 16 vCPUs (AMD EPYC, AMD EPYC 9755).", "r²SCAN+rVV10 relaxation in our DFT code, 7 runs (109 atoms): 102 to 318 s each on 16 vCPUs (AMD EPYC 9755, Intel Xeon 6975P-C).", "HSE06 single point in our DFT code (108 atoms): 11 s on one H200.", "HSE06 relaxation in our DFT code, 4 runs (109 atoms): 12 to 24 s each on one H100.", "HSE06 search for a lower electronic state in our DFT code, 2 runs (109 atoms): 41 to 50 s each on one H100.", "r²SCAN+rVV10 search for a lower electronic state in our DFT code, 2 runs (109 atoms): 510 to 686 s each on 16 vCPUs (AMD EPYC 9755).", "screened hybrid single point in our DFT code (108 atoms): 22 s on one H200.", "screened hybrid single point with a search for a lower electronic state in our DFT code, 2 runs (109 atoms): 30 to 105 s each on one H100.", "rev-vdW-DF2 single point in our DFT code (108 atoms): 31 s on 16 vCPUs (AMD EPYC).", "rev-vdW-DF2 relaxation with a search for a lower electronic state in our DFT code, 2 runs (109 atoms): 126 to 352 s each on 16 vCPUs (AMD EPYC 9755).", "r²SCAN+rVV10 spin–orbit single point in our DFT code (108 atoms): 16 s on one H200.", "r²SCAN+rVV10 spin–orbit single point with a search for a lower electronic state in our DFT code, 2 runs (109 atoms): 19 to 49 s each on one H100."]}